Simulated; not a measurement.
{"formula": "ZrCoGa", "space_group": "P-62m", "property": "Bader charges", "method": {"name": "r²SCAN, with Bader's analysis of the density", "program": "our DFT code", "known_error": "In our tests on over 100 crystals, our DFT code's and VASP's mean charges of an element differed by 0.01 e in the median, and by about 0.3 e at most, in perchlorates, where our DFT code's match a calculation with all the electrons."}, "notes": ["Sites are numbered by element in the order of the structure's list, and are given only where an element's atoms differ by 0.05 e or more.", "A Bader charge is not an oxidation state: in a salt it's usually smaller, and in an alloy it also counts how the atoms share the space.", "Our own script averages the atoms' charges, and gives any maximum of the density on a bond between two like atoms of a non-metal or metalloid to those atoms.", "Electrons between the atoms, as in an electride, count as an atom's unless the density has a maximum there.", "The remaining notes are on the crystal's structure and ground state.", "A crystal with this formula and space group has been made, but this one began from another, predicted structure, and needn't have the same arrangement of atoms.", "r²SCAN puts the magnetic metals Cr, Fe and Co too low in energy beside many of their compounds, so one that has been made can seem unstable, most of all where that element is among its competing phases.", "A non-collinear magnetic order, of which none was calculated, may be lower.", "r²SCAN can give a metal moments that are too large, or that the real one lacks, and can choose the wrong order."], "caution": "The crystal's structure or ground state is in some doubt; see the notes after the results.", "structure": {"cell": {"a": 6.941, "c": 3.439}, "sites": [["Zr", "3f", 0.401, 0, 0], ["Co", "3g", 0.7392, 0, 0.5], ["Ga", "1a", 0, 0, 0], ["Ga", "2d", "1/3", "2/3", 0.5]], "relaxed_in": "r²SCAN", "starting_structure": "a calculated one from the Open Quantum Materials Database"}, "values": {"mean_charges_e": {"Zr": 1.5, "Co": -0.55, "Ga": -0.95}, "charges_of_unlike_sites_e": {"Ga1": -0.54, "Ga2": -1.15}, "mean_basin_volumes_Å3": {"Zr": 14.2, "Co": 15.9, "Ga": 17.7}}, "ground_state": {"method": "r²SCAN", "program": "our DFT code", "energy_above_hull_meV_per_atom": 30, "magnetic_order": "antiferromagnetic"}, "notes_on_the_results": {"notes": ["The remaining notes are on the crystal's structure and ground state.", "Another structure of this formula, one from the Materials Project in space group P-62m too but with its atoms arranged differently, lies 25 meV per atom below the crystal.", "In its magnetic order, a distortion shifts atoms by up to 0.02 Å, which is averaged out in the structure that is given."]}, "run_times": {"this_property": ["Our DFT code, r²SCAN single point with Bader charges (18 atoms, 448 k-points, spin-polarised): 1.8 min on 16 vCPUs (AMD EPYC)."]}}